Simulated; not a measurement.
{"formula": "In3AlAs4", "space_group": "P-43m", "property": "a dopant's or impurity's charge states, levels and formation energy", "of": {"defect": "Ta on Al's site"}, "series": ["Guests on Al's site in In3AlAs4 (P-43m)", "Ta on Al's site in different crystals"], "results": {"r²SCAN+rVV10": {"method": {"name": "r²SCAN+rVV10 supercell at one k-point, searched from several starting structures in PBEsol, corrected for its size, and set against HSE06's band edges, with the energies of the states that are stable or nearly so from a larger supercell of 96 atoms at four k-points", "program": "VASP 6.6.1 for the supercells and the alignment of the band edges, and our DFT code for the host's permittivities, gap in HSE06 and competing phases, with our own scripts for the search, the relaxations and the size correction", "known_error": "As it's run here, against 33 measured levels of 4d and 5d metals on a site (21 in Si or Ge), this method was 0.18 eV off on average, or 14% of the gap (35% at worst), and mostly too high, where guessing mid-gap is 26% off. Any that it didn't find in the gap (5) count as at its edge. That passed our mark. The tests of the method as it's run here weren't blind: the calculation, and our rules for which values count, were refined after results on those cases had been seen, though nothing was fitted to them. Formation energies were checked only for 8 interstitial 3d metals in Si, and were 0.43 eV (16%) from measured ones on average, and mostly too low.", "formation_energies": "They are VASP's, all raised by 0.02 eV, which is our DFT code's difference from it on single points at a charge of +2, each with its own elements. That is because VASP's PAW files here are lighter."}, "values": {"host_band_gap_in_HSE06_eV": 1.04, "stable_charges": [2, 1, 0], "transition_levels": [{"charges": "+2/+1", "above_valence_band_eV": 0.53, "below_conduction_band_eV": 0.5}, {"charges": "+1/0", "above_valence_band_eV": 0.83, "below_conduction_band_eV": 0.21}], "formation_energy_with_fermi_level_at_valence_band_top_eV": {"+2": 1.18, "+1": 1.71, "0": 2.54, "-1": 4.46}, "formation_energy_with_fermi_level_in_mid_gap_eV": 2.22, "growth_for_these_energies": {"favours_the_defect": "most", "chemical_potentials_from_elements_at_0_K_eV": {"Ta": -0.6, "Al": -0.49}, "in_equilibrium_with": ["the phases into which the crystal would decompose, in its place", "solid AlAs from the Materials Project", "solid TaAs from the Materials Project"]}, "unpaired_electrons": {"+2": 0, "+1": 1, "0": 2}, "capture_of_a_carrier": {"check_of_the_relaxation_energy": {"method": "r²SCAN+rVV10 in VASP, on its own structures, corrected for each cell's size", "in_the_first_supercell_at_one_k_point_eV": 0.12, "in_96_atoms_with_four_k_points_eV": 0.12}, "charge_before": 1, "captures": "hole", "zero_phonon_line_eV": 0.53, "relaxation_energy_eV": 0.12, "mean_phonon_energy_meV": null, "huang_rhys_factor": null, "classical_barrier_to_nonradiative_capture_eV": null, "emission_peak_if_radiative_eV": 0.41, "emission_width_at_300_K_eV": 0.18}}, "bader_charges": {"method": "Bader's partition of r²SCAN+rVV10's density in our DFT code, on VASP's structures and spins, in units of e. They are usually much smaller than formal charges.", "by_the_cell's_charge": {"+2": {"guest": 1.59, "atom_that_it_replaces": 2.08, "nearest_neighbours": [{"element": "As", "count": 4, "mean_charge": -0.93, "in_the_perfect_crystal": -1.15}]}, "+1": {"guest": 1.47, "atom_that_it_replaces": 2.08, "nearest_neighbours": [{"element": "As", "count": 4, "mean_charge": -0.94, "in_the_perfect_crystal": -1.15}]}, "0": {"guest": 1.3, "atom_that_it_replaces": 2.08, "nearest_neighbours": [{"element": "As", "count": 4, "mean_charge": -0.95, "in_the_perfect_crystal": -1.15}]}}}, "second_code": {"method": "Our DFT code repeated the stable states in r²SCAN+rVV10 as single points on VASP's structures and spins, with its own PAW files and its own energies of the elements. It then searched each for a lower electronic state, with the spin free and the atoms held. The structures, the band edges, any change in a larger supercell and any hydrogen-like estimate are taken from the first calculation, so those aren't checked.", "levels_above_valence_band": {"(+2/+1)": {"VASP_eV": 0.53, "dft_eV": 0.53, "difference_as_percent_of_the_gap": -0.1}, "(+1/0)": {"VASP_eV": 0.83, "dft_eV": 0.82, "difference_as_percent_of_the_gap": -0.2}}, "formation_energy_from_the_elements_in_mid_gap": {"VASP_eV": 2.1, "dft_eV": 2.12, "difference_as_percent": 1.0}, "search_by_charge": {"+2": "It found no state more than 0.05 eV lower.", "+1": "It found no state more than 0.05 eV lower.", "0": "It found no state more than 0.05 eV lower."}}, "g0w0": {"method": "Our DFT code ran G₀W₀ from r²SCAN, without spin–orbit coupling, on the host's own cell, with a k-mesh of 3×3×3, and on the defect's closed shells, with the supercell's 48 sites and one k-point. A closed shell's quasiparticle gives the level with the atoms held, and our own code corrects that for the cell's size, taking its charge as a point. VASP's energy of the relaxation that follows is added where an electron leaves, and subtracted where one arrives. A level that takes several electrons at once is the mean of its steps. These levels weren't converged in the cell's size or checked against measurements, and a d or f level can depend strongly on the functional from which G₀W₀ starts.", "host's_gap_eV": 1.07, "levels": {"(+2/+1)": {"r²SCAN+rVV10's_level_as_percent_of_HSE06's_gap": 51, "G₀W₀'s_level_above_its_valence_band_eV": 0.67, "as_percent_of_its_gap": 63, "steps": [{"from_charge": 2, "to_charge": 1, "G₀W₀'s_level_with_the_atoms_held_eV": 0.7, "r²SCAN+rVV10's_relaxation_energy_eV": 0.09, "change_in_a_larger_supercell_eV": 0.07}]}}}}, "HSE06": {"method": {"name": "HSE06 supercell at one k-point, with the atoms relaxed from where r²SCAN+rVV10 left them after a search in PBEsol, and corrected for its size, with r²SCAN+rVV10's changes of energy in a larger supercell of 96 atoms at four k-points", "program": "Our DFT code, after the semilocal runs in VASP 6.6.1, with our own scripts for the search, the relaxations and the size correction", "known_error": "As it's run here, against 33 measured levels of 4d and 5d metals on a site (21 in Si or Ge), this method was 0.12 eV off on average, or 10% of the gap (32% at worst), and mostly too high, where guessing mid-gap is 26% off. Any that it didn't find in the gap (6) count as at its edge. That passed our mark. The tests of the method as it's run here weren't blind: the calculation, and our rules for which values count, were refined after results on those cases had been seen, though nothing was fitted to them."}, "values": {"host_band_gap_eV": 1.04, "stable_charges": [2, 1, 0], "transition_levels": [{"charges": "+2/+1", "above_valence_band_eV": 0.47, "below_conduction_band_eV": 0.57}, {"charges": "+1/0", "above_valence_band_eV": 0.82, "below_conduction_band_eV": 0.21}], "capture_of_a_carrier": {"check_of_the_relaxation_energy": {"method": "r²SCAN+rVV10 in VASP, on its own structures, corrected for each cell's size", "in_the_first_supercell_at_one_k_point_eV": 0.09, "in_96_atoms_with_four_k_points_eV": 0.1}, "charge_before": 2, "captures": "electron", "zero_phonon_line_eV": 0.57, "relaxation_energy_eV": 0.1, "mean_phonon_energy_meV": 24, "huang_rhys_factor": 4.1, "classical_barrier_to_nonradiative_capture_eV": 0.56, "emission_peak_if_radiative_eV": 0.47, "emission_width_at_300_K_eV": 0.18}}}, "DD-RSH-CAM": {"method": {"name": "DD-RSH-CAM supercell at one k-point, with the atoms relaxed from where r²SCAN+rVV10 left them after a search in PBEsol, and corrected for its size, with r²SCAN+rVV10's changes of energy in a larger supercell of 96 atoms at four k-points", "program": "Our DFT code, after the semilocal runs in VASP 6.6.1, with our own scripts for the search, the relaxations and the size correction", "known_error": "As it's run here, against 31 measured levels of 4d and 5d metals on a site (21 in Si or Ge), this method was 0.17 eV off on average, or 13% of the gap (32% at worst), and mostly too high, where guessing mid-gap is 25% off. Any that it didn't find in the gap (6) count as at its edge. That passed our mark. It gave no value for 2 more. The tests of the method as it's run here weren't blind: the calculation, and our rules for which values count, were refined after results on those cases had been seen, though nothing was fitted to them."}, "values": {"host_band_gap_eV": 1.15, "stable_charges": [2, 1, 0], "transition_levels": [{"charges": "+2/+1", "above_valence_band_eV": 0.47, "below_conduction_band_eV": 0.68}, {"charges": "+1/0", "above_valence_band_eV": 0.81, "below_conduction_band_eV": 0.34}], "capture_of_a_carrier": {"check_of_the_relaxation_energy": {"method": "r²SCAN+rVV10 in VASP, on its own structures, corrected for each cell's size", "in_the_first_supercell_at_one_k_point_eV": 0.09, "in_96_atoms_with_four_k_points_eV": 0.1}, "charge_before": 2, "captures": "electron", "zero_phonon_line_eV": 0.68, "relaxation_energy_eV": 0.1, "mean_phonon_energy_meV": 25, "huang_rhys_factor": 4.1, "classical_barrier_to_nonradiative_capture_eV": 0.82, "emission_peak_if_radiative_eV": 0.58, "emission_width_at_300_K_eV": 0.18}}}}, "agreement": "The functionals r²SCAN+rVV10, HSE06 and DD-RSH-CAM agree that this defect can turn positive (a donor level), and that it is stable at a charge of +2, +1 and 0. A level counts here however deep it is, and needn't dope the crystal. Of the levels that can be compared, (+2/+1) differs most: r²SCAN+rVV10, HSE06 and DD-RSH-CAM put it 51%, 45% and 41% of the way up their gaps, and differ by 10% of the gap. These results aren't independent: the hybrids start from r²SCAN+rVV10's structures and spins, or from each other's, and try no other charge, and r²SCAN+rVV10 takes HSE06's band edges.", "formation_energy_from_the_elements_in_mid_gap": {"about": "The guest comes from its element at 0 K, and any atom that it replaces returns to its own, so no compound limits their chemical potentials. The Fermi level is in the middle of HSE06's gap, and each method has its own lowest charge there. The elements have r²SCAN's structures and magnetic orders in each method, but for weak moments and moves worth under 0.05 eV, and any change that r²SCAN found in a larger supercell is added in each. Unless it's noted otherwise, the r²SCAN and rev-vdW-DF2 values are VASP's, shifted by our DFT code's difference from it on single points in r²SCAN. The HSE06 value comes from the same code and supercells as its levels, with no dispersion forces. The rev-vdW-DF2 value comes from single points in VASP on r²SCAN's structures and spins, at each charge within 0.5 eV of the lowest in r²SCAN. HSE06's and rev-vdW-DF2's formation energies haven't been checked against measurements. The charge in mid-gap is +2 in r²SCAN+rVV10, +1 in HSE06, +2 in rev-vdW-DF2. HSE06's value rests on elemental Ta, and a hybrid is poorly suited to a metal with partly filled d bands.", "r²SCAN+rVV10": {"program": "VASP, shifted towards our DFT code", "charge": 2, "energy_eV": 2.12}, "HSE06": {"program": "our DFT code", "charge": 1, "energy_eV": 2.13, "by_charge_with_fermi_level_at_valence_band_top_eV": {"+2": 1.15, "+1": 1.61, "0": 2.44}}, "rev-vdW-DF2": {"program": "VASP, shifted towards our DFT code", "charge": 2, "energy_eV": 2.18}, "agreement": {"on_the_sign": "they agree", "spread_eV": 0.06, "spread_as_percent_of_the_mean_size": 3}}, "explaining_quantities": {"about": "These are for the first supercell, and the charges that came out stable, except those whose energy is only an estimate. Each functional relaxes from the last one's structure, and stops once it's predicted to gain under 8 meV more (16 in r²SCAN, after its first step), so distances may be a few hundredths of an Å off its own minimum, or still the last one's. One k-point can split bonds that should be equal, by as much as 6% for a soft centre in a narrow gap, and so a splitting of that size doesn't show a real distortion. A guest's move off its site may be false too. Orbitals are Kohn–Sham ones at the supercell's one k-point, which misses the band edges, and count from that functional's own valence-band top with no correction for the cell's charge, so they aren't transition levels. The nearest atoms needn't all be bonded.", "host_band_edges_on_r²SCAN+rVV10's_structure_with_the_mean_potentials_aligned": {"r²SCAN+rVV10": {"valence_band_top_eV": 0.0, "conduction_band_bottom_eV": 0.74}, "HSE06": {"valence_band_top_eV": -0.17, "conduction_band_bottom_eV": 0.87}}, "host_static_permittivity_in_r²SCAN_principal_values": [13.6, 13.6, 13.6], "r²SCAN+rVV10": {"moments_and_shares": "within VASP's atomic spheres", "nearest_atoms_of_the_replaced_atom_Å": {"As": [2.48, 2.48, 2.48, 2.48]}, "by_charge": {"+2": {"no_atom_moved_in_this_functional": true, "nearest_atoms_Å": {"As": [2.47, 2.47, 2.48, 2.48]}, "guest_off_its_site_Å": 0.01, "largest_move_of_a_host_atom_Å": 0.07, "the_cell's_moment_μB": 0, "highest_filled_orbital": {"eV": -0.59, "percent_on_the_guest": 1}, "lowest_empty_orbital": {"eV": 0.73, "percent_on_the_guest": 62}}, "+1": {"nearest_atoms_Å": {"As": [2.52, 2.52, 2.52, 2.52]}, "guest_off_its_site_Å": 0.01, "largest_move_of_a_host_atom_Å": 0.06, "the_cell's_moment_μB": 1, "moment_on_the_guest_μB": 0.62, "highest_filled_orbital": {"eV": 0.45, "percent_on_the_guest": 62}, "lowest_empty_orbital": {"eV": 0.87, "percent_on_the_guest": 64}}, "0": {"nearest_atoms_Å": {"As": [2.54, 2.54, 2.54, 2.54]}, "guest_off_its_site_Å": 0.0, "largest_move_of_a_host_atom_Å": 0.07, "the_cell's_moment_μB": 2, "moment_on_the_guest_μB": 1.15, "highest_filled_orbital": {"eV": 0.69, "percent_on_the_guest": 64}, "lowest_empty_orbital": {"eV": 1.72, "percent_on_the_guest": 38}}}}, "HSE06": {"moments_and_shares": "Hirshfeld's and Voronoi's, in our DFT code", "nearest_atoms_of_the_replaced_atom_Å": {"As": [2.48, 2.48, 2.48, 2.48]}, "by_charge": {"+2": {"nearest_atoms_Å": {"As": [2.49, 2.49, 2.49, 2.49]}, "guest_off_its_site_Å": 0.01, "largest_move_of_a_host_atom_Å": 0.08, "the_cell's_moment_μB": 0, "highest_filled_orbital": {"eV": -0.64, "percent_on_the_guest": 1}, "lowest_empty_orbital": {"eV": 1.11, "percent_on_the_guest": 47}}, "+1": {"nearest_atoms_Å": {"As": [2.52, 2.52, 2.52, 2.53]}, "guest_off_its_site_Å": 0.01, "largest_move_of_a_host_atom_Å": 0.06, "the_cell's_moment_μB": 1, "moment_on_the_guest_μB": 0.76, "highest_filled_orbital": {"eV": 0.29, "percent_on_the_guest": 46}, "lowest_empty_orbital": {"eV": 1.31, "percent_on_the_guest": 50}}, "0": {"no_atom_moved_in_this_functional": true, "nearest_atoms_Å": {"As": [2.54, 2.54, 2.54, 2.54]}, "guest_off_its_site_Å": 0.0, "largest_move_of_a_host_atom_Å": 0.07, "the_cell's_moment_μB": 2, "moment_on_the_guest_μB": 1.42, "highest_filled_orbital": {"eV": 0.61, "percent_on_the_guest": 49}, "lowest_empty_orbital": {"eV": 2.09, "percent_on_the_guest": 27}}}}, "DD-RSH-CAM": {"moments_and_shares": "Hirshfeld's and Voronoi's, in our DFT code", "nearest_atoms_of_the_replaced_atom_Å": {"As": [2.48, 2.48, 2.48, 2.48]}, "by_charge": {"+2": {"nearest_atoms_Å": {"As": [2.48, 2.49, 2.49, 2.49]}, "guest_off_its_site_Å": 0.01, "largest_move_of_a_host_atom_Å": 0.08, "the_cell's_moment_μB": 0, "highest_filled_orbital": {"eV": -0.63, "percent_on_the_guest": 1}, "lowest_empty_orbital": {"eV": 1.18, "percent_on_the_guest": 46}}, "+1": {"no_atom_moved_in_this_functional": true, "nearest_atoms_Å": {"As": [2.52, 2.52, 2.52, 2.52]}, "guest_off_its_site_Å": 0.01, "largest_move_of_a_host_atom_Å": 0.06, "the_cell's_moment_μB": 1, "moment_on_the_guest_μB": 0.76, "highest_filled_orbital": {"eV": 0.25, "percent_on_the_guest": 45}, "lowest_empty_orbital": {"eV": 1.35, "percent_on_the_guest": 48}}, "0": {"no_atom_moved_in_this_functional": true, "nearest_atoms_Å": {"As": [2.54, 2.54, 2.54, 2.54]}, "guest_off_its_site_Å": 0.0, "largest_move_of_a_host_atom_Å": 0.07, "the_cell's_moment_μB": 2, "moment_on_the_guest_μB": 1.43, "highest_filled_orbital": {"eV": 0.53, "percent_on_the_guest": 48}, "lowest_empty_orbital": {"eV": 2.15, "percent_on_the_guest": 27}}}}}, "structure": {"host": {"relaxed_in": "r²SCAN+rVV10", "relaxed_by": "our DFT code", "cell": {"a": 5.973}, "sites": [["In", "3c", 0, 0.5, 0.5], ["Al", "1a", 0, 0, 0], ["As", "4e", 0.2392, 0.2392, 0.2392]], "starting_structure": "an ordered model of a disordered alloy, made by putting other elements into a structure from the Materials Project or the Crystallography Open Database and relaxing it with the learned potential PET-OMat"}, "defect_in_r²SCAN+rVV10": {"supercell_vectors_Å": [[-5.973, -5.973, 5.973], [-5.973, 5.973, 5.973], [-5.973, 0.0, -11.945]], "the_16_nearest_atoms_from_the_guest_by_charge_Å": {"+2": [["As", -1.42, -1.44, 1.42], ["As", 1.42, -1.43, -1.43], ["As", 1.43, 1.43, 1.44], ["As", -1.43, 1.43, -1.45], ["In", -3.01, 0.03, 3.02], ["In", -3.03, 3.0, 0.02], ["In", 3.03, 3.0, -0.03], ["In", -0.02, 3.02, 3.02], ["In", 0.06, -3.03, 3.02], ["In", 3.02, -3.03, 0.03], ["In", -3.01, -3.03, -0.05], ["In", 0.03, 3.01, -3.03], ["In", 3.03, -0.04, 3.02], ["In", -0.05, -3.02, -3.03], ["In", -3.03, -0.04, -3.02], ["In", 3.03, 0.02, -3.03]], "+1": [["As", -1.43, -1.49, 1.44], ["As", 1.45, 1.46, 1.45], ["As", 1.43, -1.48, -1.44], ["As", -1.44, 1.46, -1.46], ["In", -3.0, 0.01, 3.0], ["In", -3.02, 3.0, 0.01], ["In", 3.02, -0.04, 3.0], ["In", 3.01, 0.0, -3.01], ["In", -3.01, -0.04, -3.01], ["In", 0.0, 3.02, 3.02], ["In", 3.03, 3.0, -0.02], ["In", 0.02, 3.02, -3.03], ["In", 0.04, -3.04, 3.01], ["In", -3.01, -3.04, -0.03], ["In", 3.02, -3.04, 0.01], ["In", -0.03, -3.03, -3.02]], "0": [["As", 1.47, 1.47, 1.46], ["As", -1.46, 1.47, -1.47], ["As", 1.47, -1.47, -1.47], ["As", -1.47, -1.48, 1.46], ["In", -3.0, 0.0, 3.0], ["In", -3.0, 3.01, -0.01], ["In", 0.01, -3.01, 3.0], ["In", 3.01, 0.0, 3.0], ["In", -3.0, 0.0, -3.01], ["In", 0.01, 3.02, 3.0], ["In", 0.0, -3.01, -3.01], ["In", 3.01, 3.01, -0.01], ["In", -3.01, -3.02, 0.0], ["In", 3.01, 0.0, -3.01], ["In", 0.0, 3.02, -3.01], ["In", 3.01, -3.02, -0.01]]}}}, "notes": {"on all the methods": ["Charges from +2 to −4 were calculated, in a supercell of 48 atoms whose images lie 10.3 Å apart. There, at one mean-value k-point, away from Γ, VASP relaxed 49 defect structures with PBEsol, and then, with r²SCAN+rVV10, the best at each charge that the defect held. A relaxation stops, often at its first step in the second functional, once it is predicted to gain under 4 meV more in the first or 8 meV in the second (16 after its first step), and that gain is counted. One that runs out of steps may have up to 50 meV left. The size correction (after Kumagai and Oba) uses a static permittivity of 13.6. Of the structures in PBEsol, 12 began from random distortions, at charges of +2, +1 and 0. Where PBEsol left other forms near the best there, the lowest few were relaxed in r²SCAN+rVV10 too. Last, one in PBEsol began from the best structure of a nearby charge. That stage found no clearly lower state that is counted.", "Only the nearest neighbours are listed, so longer bonds may be left out.", "Every value leaves out spin–orbit coupling, which in r²SCAN+rVV10 narrows the host's gap by 0.10 eV (14%). It is strong in the 5d shell of Ta, so any level or spin that involves that shell is less sure.", "The host was relaxed with its symmetry kept. On a coarser k-mesh that both codes took, VASP's gap with the supercell's PAW files differs from our DFT code's in HSE06 by −0.013 eV (−1.3%), and in DD-RSH-CAM by −0.074 eV (−6.4%). The conduction-band bottom is set by our DFT code's gap, so depths below it from VASP's cells would change by as much against VASP's own.", "DD-RSH-CAM's share of exact exchange comes from the electronic permittivity in r²SCAN, and wasn't made self-consistent. Fitted to the screening in the random-phase approximation on r²SCAN's bands, its inverse range is 1.17 Å⁻¹.", "The search can still miss a lower structure. In 91 settled defects of a random sample, twelve further random starting structures at each charge that they held lowered the least energy at some Fermi level by over 0.1 eV in 11, in r²SCAN's first supercell. The median of those falls was 0.4 eV (17% of the gap), and the largest 1.9 eV. Counting unstable charges too, 27 of 424 states fell by over 0.1 eV. This record's values include no such further random structures.", "To scale any error here, 0.1 eV is 9.6% of this crystal's gap in HSE06. The tests and other runs of ours that the methods' notes cite mostly used earlier builds of the programs."], "on r²SCAN+rVV10": ["Aligned by the mean electrostatic potential, HSE06's valence-band top lies 0.17 eV below r²SCAN+rVV10's, and its conduction-band bottom 0.13 eV above r²SCAN+rVV10's, whose gap is 0.74 eV with the supercell's settings. Unless it is said below, a deep level stays put while those edges move, so its depth changes by that edge's shift.", "With r²SCAN+rVV10, VASP also relaxed the states that are stable or nearly so in a larger supercell, of 96 atoms whose images lie 14.6 Å apart, and corrected them likewise. That changed their energies by −0.19 eV at +2, −0.12 eV at +1, −0.12 eV at +1 with the electron trapped and −0.12 eV at 0. In that cell they and the perfect crystal were last relaxed with four k-points in place of one, which by itself changed their energies by up to 0.06 eV, except that a state with a trapped or a widely spread carrier kept one, and takes that change from a state without it. The results include those changes, while the structures and the relaxation that follows a capture are the first cell's. Any other charge takes the change of the nearest one that was repeated without a trapped carrier. Counting from the valence-band top, the first cell alone gave (+2/+1) at 0.46 eV; (+1/0) at 0.83 eV. A still larger cell might move the formation energy by up to as much again, either way.", "At a charge of +2, it has 4 As at 2.48 Å, where Al had 4 As at 2.47 Å. At a charge of +1, with one unpaired electron and 75% of the atoms' spin on one Ta, it has 4 As at 2.52 Å, where Al had 4 As at 2.47 Å. At a charge of 0, with two unpaired electrons and 75% of the atoms' spin on one Ta, it has 4 As at 2.54 Å, where Al had 4 As at 2.47 Å.", "These energies put the crystal 8 meV per atom above its competing phases of other formulas, which is within the functional's error, so it is taken as level with them, which narrows the chemical potentials' range or fixes them.", "At a charge of +1 the defect can capture a hole from the valence-band top, which frees 0.53 eV. The atoms then move, by 1.3 amu^½ Å in mass-weighted distance, and give 0.12 eV to phonons, so the emission peaks at 0.41 eV. Of that relaxation, 0.05 eV is the correction for the cell's size, mostly for the ions' polarisation beyond it. The motion and its forces are only those within the cell. They relax too little within the cell for the phonons' energy to be told from noise, but by a classical estimate the band is 0.18 eV wide at half its height at 300 K. As it came, that energy is 26 meV, for a Huang–Rhys factor of 4.5, which is only for information. The two states' parabolas cross 0.37 eV up, which is the classical barrier to capture without light. Any error in HSE06's gap passes into these energies. This isn't the light of a transition within Ta's own d or f shells, which wasn't calculated. With so little relaxation the barrier can't be told from noise either. In our tests of an earlier version of this method in GaN, emission peaks were 0.15 to 0.9 eV too low, or 4 to 26% of its gap.", "Where Ta has a partly filled d or f shell, its levels are less sure, since r²SCAN misplaces such a shell.", "With the Fermi level at the valence-band top, the formation energy is 6.72 eV at a charge of −2, 8.93 eV at −3 and 11.00 eV at −4. By these runs those charges are never stable, and in a larger cell the defect may not keep them.", "The chemical potentials rest on energies at 0 K in r²SCAN+rVV10, by our DFT code, of the elements, the host and any competing phases, each relaxed within its symmetry and searched for lower magnetic states in small cells. Those phases were picked from lists of known and predicted crystals by earlier calculations and learned potentials' estimates, so one may have been missed. Unmeasured cells that seem to be only the host with a little of the guest weren't counted.", "The formation energy depends only on the difference between the two chemical potentials, and other pairs may give the same."], "on HSE06": ["Our DFT code then relaxed the perfect cell and eight of the defect's structures in HSE06, on the same lattice but without dispersion forces. The perfect cell's atoms hardly moved. The valence-band top and the gap of 1.04 eV are HSE06's by our DFT code for the crystal's own cell, whose atoms were relaxed likewise, but on a k-mesh and with its symmetry kept. That hardly changed the gap.", "At each structure's end our DFT code searched for a lower electronic state, with the net spin free. The atoms were held in that search, so it can miss a state that is lower only once they have moved. For the states that count it found none more than 0.03 eV lower.", "With r²SCAN+rVV10, VASP also relaxed the states that are stable or nearly so in a larger supercell, of 96 atoms whose images lie 14.6 Å apart, and corrected them likewise. That changed their energies by −0.19 eV at +2, −0.12 eV at +1 and −0.12 eV at 0. In that cell they and the perfect crystal were last relaxed with four k-points in place of one, which by itself changed their energies by up to 0.06 eV, except that a state with a trapped or a widely spread carrier kept one, and takes that change from a state without it. HSE06 wasn't run in that cell, and its energies at those charges are given the same changes. Any other charge takes the change of the nearest one that was repeated without a trapped carrier. Where its own electron is spread and not trapped, that state takes the change of the one without it.", "As the Fermi level rises through the gap, the defect's charge goes from +2 to +1, then 0. (+2/+1) lies 0.47 eV above the valence-band top and 0.57 eV below the conduction-band bottom. (+1/0) lies 0.82 eV above the valence-band top and 0.21 eV below the conduction-band bottom. No negative state was found to be stable in the gap.", "Counting from the valence-band top, the study from r²SCAN+rVV10's energies, in the same gap, has (+2/+1) at 0.53 eV; (+1/0) at 0.83 eV.", "At a charge of +2, it has 4 As at 2.49 Å, where Al had 4 As at 2.47 Å. At a charge of +1, with one unpaired electron and 75% of the atoms' spin on one Ta, it has 4 As at 2.52 Å, where Al had 4 As at 2.47 Å. At a charge of 0, with two unpaired electrons and 71% of the atoms' spin on one Ta, it has 4 As at 2.54 Å, where Al had 4 As at 2.47 Å.", "The defect's own relaxation in HSE06 gained 0.01 eV at +2, 0.01 eV at +1, 0.00 eV at 0, 0.01 eV at −1, 0.01 eV at −2, 0.02 eV at −3 and 0.03 eV at −4.", "At a charge of +2 the defect can capture an electron from the conduction-band bottom, which frees 0.57 eV. The atoms then move, by 1.4 amu^½ Å in mass-weighted distance, and give 0.10 eV to phonons, so the emission peaks at 0.47 eV. By the forces that set off that motion, the phonons' mean energy is 24 meV, and so the Huang–Rhys factor is 4.1. That makes the band 0.12 eV wide at half its height in the cold, and 0.18 eV at 300 K. The two states' parabolas cross 0.56 eV up, which is the classical barrier to capture without light. Any error in HSE06's gap passes into these energies. Stiff modes rule the phonons' mean energy, so the Huang–Rhys factor is a lower bound. This isn't the light of a transition within Ta's own d or f shells, which wasn't calculated. This hybrid's light, as it's calculated here, wasn't checked against measurement.", "Where Ta has a partly filled d or f shell, its levels are less sure, since its starting structures and spins come from semilocal functionals, and a hybrid too can misplace such a shell."], "on DD-RSH-CAM": ["Our DFT code then relaxed the perfect cell and eight of the defect's structures in DD-RSH-CAM, on the same lattice but without dispersion forces. The perfect cell's atoms hardly moved. The valence-band top and the gap of 1.15 eV are DD-RSH-CAM's by our DFT code for the crystal's own cell, whose atoms were relaxed likewise, but on a k-mesh and with its symmetry kept. That hardly changed the gap. DD-RSH-CAM's share of exact exchange falls from 100% at short range to 9% at long range, which is the inverse of the crystal's electronic permittivity, and is half way between at 0.4 Å.", "At each structure's end our DFT code searched for a lower electronic state, with the net spin free. The atoms were held in that search, so it can miss a state that is lower only once they have moved. For the states that count it found none more than 0.03 eV lower.", "With r²SCAN+rVV10, VASP also relaxed the states that are stable or nearly so in a larger supercell, of 96 atoms whose images lie 14.6 Å apart, and corrected them likewise. That changed their energies by −0.19 eV at +2, −0.12 eV at +1 and −0.12 eV at 0. In that cell they and the perfect crystal were last relaxed with four k-points in place of one, which by itself changed their energies by up to 0.06 eV, except that a state with a trapped or a widely spread carrier kept one, and takes that change from a state without it. DD-RSH-CAM wasn't run in that cell, and its energies at those charges are given the same changes. Any other charge takes the change of the nearest one that was repeated without a trapped carrier. Where its own electron is spread and not trapped, that state takes the change of the one without it.", "As the Fermi level rises through the gap, the defect's charge goes from +2 to +1, then 0. (+2/+1) lies 0.47 eV above the valence-band top and 0.68 eV below the conduction-band bottom. (+1/0) lies 0.81 eV above the valence-band top and 0.34 eV below the conduction-band bottom. No negative state was found to be stable in the gap.", "Counting from the valence-band top, the study from r²SCAN+rVV10's energies, in HSE06's gap of 1.0 eV, has (+2/+1) at 0.53 eV; (+1/0) at 0.83 eV. That puts (+2/+1) 0.51 eV and (+1/0) 0.21 eV below HSE06's conduction-band bottom.", "At a charge of +2, it has 4 As at 2.49 Å, where Al had 4 As at 2.47 Å. At a charge of +1, with one unpaired electron and 76% of the atoms' spin on one Ta, it has 4 As at 2.52 Å, where Al had 4 As at 2.47 Å. At a charge of 0, with two unpaired electrons and 72% of the atoms' spin on one Ta, it has 4 As at 2.54 Å, where Al had 4 As at 2.47 Å.", "The defect's own relaxation in DD-RSH-CAM gained 0.00 eV at +2, 0.00 eV at +1, 0.00 eV at 0, 0.00 eV at −1, 0.01 eV at −2, 0.02 eV at −3 and 0.01 eV at −4.", "At a charge of +2 the defect can capture an electron from the conduction-band bottom, which frees 0.68 eV. The atoms then move, by 1.4 amu^½ Å in mass-weighted distance, and give 0.10 eV to phonons, so the emission peaks at 0.58 eV. Of that relaxation, 0.02 eV is the correction for the cell's size, mostly for the ions' polarisation beyond it. The motion and its forces are only those within the cell. By the forces that set off that motion, the phonons' mean energy is 25 meV, and so the Huang–Rhys factor is 4.1. That makes the band 0.12 eV wide at half its height in the cold, and 0.18 eV at 300 K. The two states' parabolas cross 0.82 eV up, which is the classical barrier to capture without light. Any error in DD-RSH-CAM's gap passes into these energies. Stiff modes rule the phonons' mean energy, so the Huang–Rhys factor is a lower bound. This isn't the light of a transition within Ta's own d or f shells, which wasn't calculated. This hybrid's light, as it's calculated here, wasn't checked against measurement.", "Where Ta has a partly filled d or f shell, its levels are less sure, since its starting structures and spins come from semilocal functionals, and a hybrid too can misplace such a shell."]}, "run_times": ["HSE06 single point, with a search for lower states, in our DFT code, 2 runs (48 atoms): 138 to 701 s each on 8 vCPUs (AMD EPYC, Intel Xeon).", "HSE06 relaxation, with a search for lower states, in our DFT code, 9 runs (48 atoms): 60 to 2,850 s each on 8 vCPUs (AMD EPYC, Intel Xeon).", "HSE06 band edges of the host in our DFT code (8 atoms): 7 s on 16 vCPUs (AMD EPYC).", "HSE06 relaxation of the host's own cell in our DFT code (8 atoms): 22 s on 8 vCPUs (Intel Xeon).", "HSE06 band edges of the host in our DFT code (8 atoms): 18 s on 8 vCPUs (AMD EPYC).", "DD-RSH-CAM single point, with a search for lower states, in our DFT code, 2 runs (48 atoms): 179 to 572 s each on 8 vCPUs (AMD EPYC).", "DD-RSH-CAM relaxation, with a search for lower states, in our DFT code, 9 runs (48 atoms): 82 to 2,182 s each on 8 vCPUs (AMD EPYC, Intel Xeon).", "DD-RSH-CAM band edges of the host in our DFT code (8 atoms): 8 s on 16 vCPUs (AMD EPYC).", "DD-RSH-CAM relaxation of the host's own cell in our DFT code (8 atoms): 57 s on 8 vCPUs (Intel Xeon).", "DD-RSH-CAM band edges of the host in our DFT code (8 atoms): 63 s on 8 vCPUs (Intel Xeon).", "HSE06 single point of a reference in our DFT code, 2 runs (1 atoms): 11 to 13 s each on 8 vCPUs (AMD EPYC).", "r²SCAN+rVV10 single point, with a search for lower states, in our DFT code, 4 runs (48 atoms): 31 to 241 s each on 8 vCPUs (AMD EPYC, Intel Xeon).", "r²SCAN+rVV10 single point of a reference in our DFT code, 2 runs (1 atoms): 4 s each on 8 vCPUs (AMD EPYC).", "G₀W₀ of the host in our DFT code (8 atoms): 101 s on 16 vCPUs (Intel Xeon).", "G₀W₀ of a doped supercell in our DFT code (48 atoms): 71 s on 16 vCPUs (AMD EPYC)."]}